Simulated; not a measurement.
{"formula": "Rb2NiSb2", "space_group": "Cmcm", "property": "band gap", "method": {"name": "HSE06, without phonons or spin–orbit coupling, but for the values that name the coupling", "program": "dft", "known_error": "In our tests on eight compounds of Cr, Fe, Co or Ni without moments, HSE06's gap was always wider than the measured one, by 0.5 to 2.3 eV, about as much as it lay above plain r²SCAN's."}, "notes": ["HSE06's band edges were sought on its k-mesh, at points where the ground state's bands lie at or near their edges, and where its own levels pointed to a narrower gap. So a place that symmetry doesn't fix is usually taken from those bands, and is only rough.", "The change that spin–orbit coupling makes to the gap is from HSE06 made self-consistent with it.", "Coordinates of k are in the reciprocal axes of the conventional cell."], "structure": {"cell": {"a": 7.352, "b": 14.24, "c": 6.341}, "sites": [["Rb", "4c", 0, 0.1994, 0.25], ["Rb", "4c", 0, 0.6095, 0.25], ["Ni", "4a", 0, 0, 0], ["Sb", "8g", 0.1901, 0.9036, 0.25]], "relaxed_in": "r²SCAN+rVV10", "starting_structure": "a calculated one from the Open Quantum Materials Database"}, "values": {"band_gap_eV": 1.21, "gap_type": "indirect", "valence_top_at": "zone-boundary point k = (0.5, 0.5, 0.5)", "conduction_bottom_at": "near k = (0.5, 0, 0)", "least_direct_gap_eV": 1.45, "least_direct_gap_at": "near k = (0.5, 0, 0)", "band_gap_with_spin_orbit_eV": 1.21, "least_direct_gap_with_spin_orbit_eV": 1.45}, "ground_state": {"method": "r²SCAN+rVV10", "program": "dft", "energy_above_hull_meV_per_atom": 33, "band_gap_eV": 0.37, "band_gap_with_spin_orbit_eV": 0.38, "magnetic_order": "none"}, "notes_on_the_results": {"notes": ["The coupling changes the ground state's gap by at most a third, and on average narrows its direct gaps by under a third of the least one, so the bands are taken not to be inverted by it."]}, "run_times": {"this_property": ["HSE06 single point with band energies, 3 runs (10 atoms): from 15 s (32 k-points, bands at 3 k-points) to 33 s (3×3×3 k-mesh, bands at 7 k-points) on 16 vCPUs (Intel Xeon), summing to 73 s.", "HSE06+SOC single point with band energies (10 atoms, 32 k-points, bands at 1 k-point): 3.3 min on 32 vCPUs (Intel Xeon).", "Together these used 2.1 vCPU-hours."]}}